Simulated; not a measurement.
{"material": "Zn₀.₀₆₂₅Mg₀.₉₃₇₅S₀.₇₅Se₀.₂₅/Al₀.₃₁₂₅Ga₀.₆₈₇₅As₀.₈₇₅P₀.₁₂₅ on Ge(110)", "family": "junctions between semiconductors of different families", "design": {"substrate": "Ge", "face": "110", "first": "Zn0.0625Mg0.9375S0.75Se0.25", "second": "Al0.3125Ga0.6875As0.875P0.125"}, "junction": "Zn₀.₀₆₂₅Mg₀.₉₃₇₅S₀.₇₅Se₀.₂₅/Al₀.₃₁₂₅Ga₀.₆₈₇₅As₀.₈₇₅P₀.₁₂₅ on Ge(110)", "substrate": "Ge", "face": "110", "method": "VASP. Each layer is strained to the substrate's lattice and relaxed in r²SCAN+rVV10. Its band edges are HSE06's, plus the shift that spin–orbit coupling gives the valence edge in r²SCAN. A superlattice of the two, relaxed in r²SCAN, lines them up. An alloy's conduction edge is the centre of its lowest unfolded valley. Its valence edge comes from the centre of its cell's three top levels, split again by the standard three-band formula, with its parents' calculated splitting under this strain and the cell's own strength of spin–orbit coupling.", "check_against_measurements": {"summary": "Against 14 measured junctions between families, the barrier for holes missed by 0.38 eV on average and by up to 0.75. Ten have germanium or its tin alloy as one side, six of them from one laboratory, and all ten steps came out too large in size. Only two join a III–V to a II–VI, and both came out about 0.2 eV too small. The other two, with silicon and copper chloride, came out 0.6 eV too small, and silicon-rich layers were left out of these rules after that was seen. Ten were measured on (001), where the offset depends on the interface's make-up, and all were calculated on (110). Barriers for electrons missed by 0.34 on average, their changes were no better than predicting none, and the gaps weren't scored.", "properties": {"barrier for holes": {"bar": "missed, with values 0.38 eV off on average against a bar of 0.34, though its error in a change is 0.17 where predicting no change has 0.49", "least_change_taken_as_resolved": "0.65 eV"}}, "failed": {"barrier for electrons": "an error in a change of 0.34 eV, against a bar of 0.17 and 0.33 for predicting no change"}}, "limits": "The atoms are at rest and the interfaces abrupt. Each layer is taken as coherent and uniform, whether or not it could be grown so. This method's gaps are mostly too small, by up to about 0.3 eV in cubic III–V compounds, 0.5 in cubic II–VI ones and 0.9 in ZnO, so it can close a narrow gap that is really open. Real interfaces between families mix and dope each other, which is left out. Against the centre of the top levels in cells of 256 atoms, in r²SCAN without spin–orbit coupling, an alloy's valence edge was mostly within 0.04 eV, but up to 0.12 too low in alloys of very unlike anions, whose highest, partly localised level lay up to 0.18 above it. The small cell also mixes the valleys, so the conduction edge can lie 0.3 eV above the cell's lowest level, and is then uncertain by about 0.1.", "definition": "A barrier is the step in energy that a carrier meets in passing from the first layer into the second, as the mean of the superlattice's two interfaces. For electrons it is the second layer's conduction edge less the first's, and for holes the first layer's valence edge less the second's.", "barriers_eV": {"HSE06": {"electrons": -0.114, "holes": -2.022}, "HSE06 with spin–orbit coupling": {"electrons": -0.114, "holes": -2.047}}, "alignment_as_calculated": "of type I, with both carriers in the second layer, though its smaller barrier is near enough to zero for the method's error to change the type", "first_layer": {"material": "Zn0.0625Mg0.9375S0.75Se0.25", "cell": "one special quasirandom structure of 32 atoms", "unstrained_a_by_Vegards_law_A": 5.701, "mean_strain_in_plane_percent": -0.89, "strain_along_growth_axis_percent": 0.88, "mean_tensile_stress_in_plane_GPa": -0.8, "mean_bond_lengths_A": {"Mg–S": 2.445, "Mg–Se": 2.535, "Zn–S": 2.363, "Zn–Se": 2.455}, "band_gap_eV": {"HSE06": 4.02, "HSE06 with spin–orbit coupling": 3.96}, "HSE06_valleys_above_conduction_edge_eV": {"Γ": [0.0], "X": [0.44, 0.44, 0.4], "Δ": [0.63, 0.63, 0.6], "L": [1.73, 1.73, 1.62, 1.63]}, "splitting_of_top_two_valence_bands_from_its_parents_under_this_strain_eV": 0.059, "small_cells_own_highest_level_above_the_valence_edge_eV": 0.085, "structure_before_relaxing": {"cell_A": [[7.99, 0.0, 0.0], [0.0, 11.3, 0.0], [0.0, 0.0, 8.106]], "symbols": ["Zn", "S", "Mg", "S", "Mg", "S", "Mg", "S", "Mg", "Se", "Mg", "S", "Mg", "S", "Mg", "S", "Mg", "Se", "Mg", "S", "Mg", "S", "Mg", "S", "Mg", "Se", "Mg", "Se", "Mg", "S", "Mg", "S"], "positions_A": [[0.0, 0.0, 1.013], [0.0, 1.412, 3.04], [1.998, 2.825, 3.04], [1.998, 4.238, 1.013], [0.0, 0.0, 5.066], [0.0, 1.412, 7.093], [1.998, 2.825, 7.093], [1.998, 4.238, 5.066], [0.0, 5.65, 1.013], [0.0, 7.062, 3.04], [1.998, 8.475, 3.04], [1.998, 9.888, 1.013], [0.0, 5.65, 5.066], [0.0, 7.062, 7.093], [1.998, 8.475, 7.093], [1.998, 9.888, 5.066], [3.995, 0.0, 1.013], [3.995, 1.412, 3.04], [5.993, 2.825, 3.04], [5.993, 4.238, 1.013], [3.995, 0.0, 5.066], [3.995, 1.412, 7.093], [5.993, 2.825, 7.093], [5.993, 4.238, 5.066], [3.995, 5.65, 1.013], [3.995, 7.062, 3.04], [5.993, 8.475, 3.04], [5.993, 9.888, 1.013], [3.995, 5.65, 5.066], [3.995, 7.062, 7.093], [5.993, 8.475, 7.093], [5.993, 9.888, 5.066]]}, "structure_after_relaxing": {"cell_A": [[7.99, 0.0, 0.0], [0.0, 11.3, 0.0], [0.0, 0.0, 8.134]], "symbols": ["Zn", "S", "Mg", "S", "Mg", "S", "Mg", "S", "Mg", "Se", "Mg", "S", "Mg", "S", "Mg", "S", "Mg", "Se", "Mg", "S", "Mg", "S", "Mg", "S", "Mg", "Se", "Mg", "Se", "Mg", "S", "Mg", "S"], "positions_A": [[0.061, 0.081, 1.002], [0.01, 1.367, 2.994], [1.926, 2.88, 3.027], [1.99, 4.215, 0.977], [0.002, 0.028, 5.086], [0.014, 1.372, 7.16], [1.995, 2.796, 7.119], [1.985, 4.178, 5.107], [-0.001, 5.623, 0.958], [0.017, 7.031, 3.072], [1.993, 8.616, 3.051], [1.931, 9.947, 0.988], [0.012, 5.593, 5.165], [0.004, 7.044, 7.114], [1.972, 8.491, 7.129], [1.984, 9.904, 5.125], [3.936, 0.029, 0.958], [3.987, 1.42, 3.067], [6.063, 2.865, 3.023], [5.999, 4.214, 0.979], [3.993, -0.022, 5.153], [3.993, 1.421, 7.108], [6.006, 2.788, 7.125], [6.015, 4.178, 5.107], [3.994, 5.618, 0.956], [3.978, 7.041, 3.062], [5.995, 8.556, 3.108], [6.06, 9.945, 0.985], [3.994, 5.57, 5.147], [3.975, 7.055, 7.107], [5.996, 8.441, 7.062], [6.005, 9.913, 5.12]]}}, "second_layer": {"material": "Al0.3125Ga0.6875As0.875P0.125", "cell": "one special quasirandom structure of 32 atoms", "unstrained_a_by_Vegards_law_A": 5.629, "mean_strain_in_plane_percent": 0.37, "strain_along_growth_axis_percent": -0.16, "mean_tensile_stress_in_plane_GPa": 0.6, "mean_bond_lengths_A": {"Al–As": 2.45, "Al–P": 2.383, "Ga–As": 2.45, "Ga–P": 2.392}, "band_gap_eV": {"HSE06": 1.884, "HSE06 with spin–orbit coupling": 1.799}, "HSE06_valleys_above_conduction_edge_eV": {"Γ": [0.0], "X": [0.14, 0.15, 0.15], "L": [0.16, 0.17, 0.21, 0.21], "Δ": [0.18, 0.18, 0.18]}, "splitting_of_top_two_valence_bands_from_its_parents_under_this_strain_eV": 0.029, "small_cells_own_highest_level_above_the_valence_edge_eV": 0.005, "structure_before_relaxing": {"cell_A": [[7.99, 0.0, 0.0], [0.0, 11.3, 0.0], [0.0, 0.0, 7.943]], "symbols": ["Al", "As", "Al", "As", "Ga", "As", "Ga", "As", "Ga", "As", "Ga", "As", "Al", "P", "Ga", "As", "Ga", "As", "Al", "P", "Ga", "As", "Al", "As", "Ga", "As", "Ga", "As", "Ga", "As", "Ga", "As"], "positions_A": [[0.0, 0.0, 0.993], [0.0, 1.412, 2.979], [1.998, 2.825, 2.979], [1.998, 4.238, 0.993], [0.0, 0.0, 4.964], [0.0, 1.412, 6.95], [1.998, 2.825, 6.95], [1.998, 4.238, 4.964], [0.0, 5.65, 0.993], [0.0, 7.062, 2.979], [1.998, 8.475, 2.979], [1.998, 9.888, 0.993], [0.0, 5.65, 4.964], [0.0, 7.062, 6.95], [1.998, 8.475, 6.95], [1.998, 9.888, 4.964], [3.995, 0.0, 0.993], [3.995, 1.412, 2.979], [5.993, 2.825, 2.979], [5.993, 4.238, 0.993], [3.995, 0.0, 4.964], [3.995, 1.412, 6.95], [5.993, 2.825, 6.95], [5.993, 4.238, 4.964], [3.995, 5.65, 0.993], [3.995, 7.062, 2.979], [5.993, 8.475, 2.979], [5.993, 9.888, 0.993], [3.995, 5.65, 4.964], [3.995, 7.062, 6.95], [5.993, 8.475, 6.95], [5.993, 9.888, 4.964]]}, "structure_after_relaxing": {"cell_A": [[7.99, 0.0, 0.0], [0.0, 11.3, 0.0], [0.0, 0.0, 7.948]], "symbols": ["Al", "As", "Al", "As", "Ga", "As", "Ga", "As", "Ga", "As", "Ga", "As", "Al", "P", "Ga", "As", "Ga", "As", "Al", "P", "Ga", "As", "Al", "As", "Ga", "As", "Ga", "As", "Ga", "As", "Ga", "As"], "positions_A": [[0.002, -0.002, 0.994], [-0.009, 1.428, 2.972], [1.993, 2.828, 2.981], [1.99, 4.252, 0.989], [-0.005, 0.007, 4.968], [-0.011, 1.428, 6.963], [2.0, 2.824, 6.955], [1.986, 4.253, 4.972], [-0.041, 5.655, 0.95], [-0.006, 7.05, 2.976], [1.997, 8.461, 2.971], [1.989, 9.876, 0.985], [-0.005, 5.688, 5.017], [-0.009, 7.055, 6.963], [1.954, 8.425, 6.963], [1.99, 9.873, 4.975], [3.993, -0.018, 0.985], [4.005, 1.424, 2.971], [5.998, 2.872, 2.936], [6.002, 4.254, 0.986], [4.0, -0.006, 4.974], [4.006, 1.426, 6.962], [5.992, 2.868, 6.997], [6.002, 4.249, 4.972], [4.038, 5.615, 0.988], [4.002, 7.051, 2.973], [5.994, 8.471, 2.978], [6.001, 9.878, 0.984], [3.997, 5.647, 4.971], [4.002, 7.055, 6.96], [6.034, 8.435, 6.956], [6.0, 9.876, 4.975]]}}, "superlattice_before_relaxing": {"cell_A": [[7.99, 0.0, 0.0], [0.0, 11.3, 0.0], [0.0, 0.0, 32.162]], "symbols": ["Zn", "S", "Mg", "S", "Mg", "S", "Mg", "S", "Mg", "Se", "Mg", "S", "Mg", "S", "Mg", "S", "Mg", "Se", "Mg", "S", "Mg", "S", "Mg", "S", "Mg", "Se", "Mg", "Se", "Mg", "S", "Mg", "S", "Zn", "S", "Mg", "S", "Mg", "S", "Mg", "S", "Mg", "Se", "Mg", "S", "Mg", "S", "Mg", "S", "Mg", "Se", "Mg", "S", "Mg", "S", "Mg", "S", "Mg", "Se", "Mg", "Se", "Mg", "S", "Mg", "S", "Al", "As", "Al", "As", "Ga", "As", "Ga", "As", "Ga", "As", "Ga", "As", "Al", "P", "Ga", "As", "Ga", "As", "Al", "P", "Ga", "As", "Al", "As", "Ga", "As", "Ga", "As", "Ga", "As", "Ga", "As", "Al", "As", "Al", "As", "Ga", "As", "Ga", "As", "Ga", "As", "Ga", "As", "Al", "P", "Ga", "As", "Ga", "As", "Al", "P", "Ga", "As", "Al", "As", "Ga", "As", "Ga", "As", "Ga", "As", "Ga", "As"], "positions_A": [[0.061, 0.081, 1.002], [0.01, 1.367, 2.994], [1.926, 2.88, 3.027], [1.99, 4.215, 0.977], [0.002, 0.028, 5.086], [0.014, 1.372, 7.16], [1.995, 2.796, 7.119], [1.985, 4.178, 5.107], [7.99, 5.623, 0.958], [0.017, 7.031, 3.072], [1.993, 8.616, 3.051], [1.931, 9.947, 0.988], [0.012, 5.593, 5.165], [0.004, 7.044, 7.114], [1.972, 8.491, 7.129], [1.984, 9.904, 5.125], [3.936, 0.029, 0.958], [3.987, 1.42, 3.067], [6.063, 2.865, 3.023], [5.999, 4.214, 0.979], [3.993, 11.278, 5.153], [3.993, 1.421, 7.108], [6.006, 2.788, 7.125], [6.015, 4.178, 5.107], [3.994, 5.618, 0.956], [3.978, 7.041, 3.062], [5.995, 8.556, 3.108], [6.06, 9.945, 0.985], [3.994, 5.57, 5.147], [3.975, 7.055, 7.107], [5.996, 8.441, 7.062], [6.005, 9.913, 5.12], [0.061, 0.081, 9.135], [0.01, 1.367, 11.128], [1.926, 2.88, 11.161], [1.99, 4.215, 9.111], [0.002, 0.028, 13.22], [0.014, 1.372, 15.293], [1.995, 2.796, 15.252], [1.985, 4.178, 13.241], [7.99, 5.623, 9.091], [0.017, 7.031, 11.206], [1.993, 8.616, 11.185], [1.931, 9.947, 9.121], [0.012, 5.593, 13.298], [0.004, 7.044, 15.248], [1.972, 8.491, 15.263], [1.984, 9.904, 13.259], [3.936, 0.029, 9.091], [3.987, 1.42, 11.201], [6.063, 2.865, 11.157], [5.999, 4.214, 9.113], [3.993, 11.278, 13.287], [3.993, 1.421, 15.242], [6.006, 2.788, 15.259], [6.015, 4.178, 13.241], [3.994, 5.618, 9.09], [3.978, 7.041, 11.195], [5.995, 8.556, 11.242], [6.06, 9.945, 9.118], [3.994, 5.57, 13.28], [3.975, 7.055, 15.24], [5.996, 8.441, 15.196], [6.005, 9.913, 13.254], [0.002, 11.298, 17.261], [7.981, 1.428, 19.239], [1.993, 2.828, 19.249], [1.99, 4.252, 17.257], [7.985, 0.007, 21.236], [7.979, 1.428, 23.23], [2.0, 2.824, 23.222], [1.986, 4.253, 21.239], [7.95, 5.655, 17.218], [7.984, 7.05, 19.243], [1.997, 8.461, 19.238], [1.989, 9.876, 17.252], [7.986, 5.688, 21.284], [7.982, 7.055, 23.231], [1.954, 8.425, 23.23], [1.99, 9.873, 21.242], [3.993, 11.282, 17.252], [4.005, 1.424, 19.238], [5.998, 2.872, 19.203], [6.002, 4.254, 17.253], [4.0, 11.294, 21.242], [4.006, 1.426, 23.229], [5.992, 2.868, 23.264], [6.002, 4.249, 21.24], [4.038, 5.615, 17.256], [4.002, 7.051, 19.24], [5.994, 8.471, 19.245], [6.001, 9.878, 17.251], [3.997, 5.647, 21.238], [4.002, 7.055, 23.227], [6.034, 8.435, 23.223], [6.0, 9.876, 21.243], [0.002, 11.298, 25.209], [7.981, 1.428, 27.187], [1.993, 2.828, 27.196], [1.99, 4.252, 25.204], [7.985, 0.007, 29.183], [7.979, 1.428, 31.178], [2.0, 2.824, 31.17], [1.986, 4.253, 29.187], [7.95, 5.655, 25.165], [7.984, 7.05, 27.191], [1.997, 8.461, 27.186], [1.989, 9.876, 25.2], [7.986, 5.688, 29.232], [7.982, 7.055, 31.178], [1.954, 8.425, 31.178], [1.99, 9.873, 29.19], [3.993, 11.282, 25.2], [4.005, 1.424, 27.186], [5.998, 2.872, 27.151], [6.002, 4.254, 25.201], [4.0, 11.294, 29.189], [4.006, 1.426, 31.177], [5.992, 2.868, 31.212], [6.002, 4.249, 29.187], [4.038, 5.615, 25.203], [4.002, 7.051, 27.188], [5.994, 8.471, 27.192], [6.001, 9.878, 25.199], [3.997, 5.647, 29.186], [4.002, 7.055, 31.175], [6.034, 8.435, 31.171], [6.0, 9.876, 29.19]]}, "superlattice_after_relaxing": {"cell_A": [[7.99, 0.0, 0.0], [0.0, 11.3, 0.0], [0.0, 0.0, 32.162]], "symbols": ["Zn", "S", "Mg", "S", "Mg", "S", "Mg", "S", "Mg", "Se", "Mg", "S", "Mg", "S", "Mg", "S", "Mg", "Se", "Mg", "S", "Mg", "S", "Mg", "S", "Mg", "Se", "Mg", "Se", "Mg", "S", "Mg", "S", "Zn", "S", "Mg", "S", "Mg", "S", "Mg", "S", "Mg", "Se", "Mg", "S", "Mg", "S", "Mg", "S", "Mg", "Se", "Mg", "S", "Mg", "S", "Mg", "S", "Mg", "Se", "Mg", "Se", "Mg", "S", "Mg", "S", "Al", "As", "Al", "As", "Ga", "As", "Ga", "As", "Ga", "As", "Ga", "As", "Al", "P", "Ga", "As", "Ga", "As", "Al", "P", "Ga", "As", "Al", "As", "Ga", "As", "Ga", "As", "Ga", "As", "Ga", "As", "Al", "As", "Al", "As", "Ga", "As", "Ga", "As", "Ga", "As", "Ga", "As", "Al", "P", "Ga", "As", "Ga", "As", "Al", "P", "Ga", "As", "Al", "As", "Ga", "As", "Ga", "As", "Ga", "As", "Ga", "As"], "positions_A": [[0.075, 0.033, 1.005], [0.019, 1.233, 3.065], [1.93, 2.736, 3.046], [1.975, 4.116, 0.995], [0.008, -0.12, 5.126], [0.012, 1.23, 7.181], [1.985, 2.654, 7.128], [1.985, 4.038, 5.12], [8.003, 5.588, 0.899], [0.011, 6.87, 3.091], [1.974, 8.457, 3.047], [1.907, 9.812, 0.985], [0.006, 5.442, 5.181], [0.01, 6.893, 7.128], [1.977, 8.339, 7.122], [1.985, 9.753, 5.121], [3.917, -0.1, 0.98], [3.99, 1.276, 3.106], [6.072, 2.708, 3.043], [6.018, 4.113, 0.985], [3.992, 11.129, 5.187], [3.988, 1.282, 7.133], [6.009, 2.639, 7.137], [6.008, 4.033, 5.117], [3.986, 5.513, 1.006], [3.979, 6.906, 3.127], [6.008, 8.404, 3.115], [6.077, 9.842, 1.004], [3.991, 5.43, 5.192], [3.979, 6.91, 7.14], [6.005, 8.283, 7.068], [6.009, 9.763, 5.129], [0.051, -0.073, 9.145], [0.012, 1.227, 11.127], [1.932, 2.733, 11.147], [1.989, 4.075, 9.111], [-0.001, -0.122, 13.197], [-0.015, 1.292, 15.246], [2.004, 2.699, 15.228], [1.979, 4.043, 13.201], [7.988, 5.48, 9.106], [0.015, 6.879, 11.231], [1.981, 8.471, 11.157], [1.93, 9.801, 9.105], [-0.0, 5.444, 13.332], [-0.011, 6.914, 15.293], [2.0, 8.331, 15.211], [1.983, 9.762, 13.218], [3.93, -0.108, 9.113], [3.987, 1.268, 11.237], [6.062, 2.715, 11.152], [6.001, 4.069, 9.118], [3.996, 11.126, 13.335], [4.01, 1.304, 15.295], [5.986, 2.761, 15.295], [6.009, 4.039, 13.214], [3.996, 5.467, 9.11], [3.973, 6.902, 11.211], [6.0, 8.404, 11.236], [6.049, 9.794, 9.118], [3.994, 5.416, 13.285], [4.005, 6.898, 15.249], [5.989, 8.347, 15.224], [6.007, 9.766, 13.238], [-0.001, 11.38, 17.238], [7.982, 1.575, 19.182], [1.991, 2.983, 19.242], [1.997, 4.326, 17.22], [7.985, 0.157, 21.196], [7.979, 1.574, 23.206], [1.998, 2.973, 23.219], [1.983, 4.401, 21.236], [7.952, 5.67, 17.337], [7.985, 7.214, 19.236], [1.992, 8.638, 19.211], [1.989, 9.986, 17.19], [7.986, 5.839, 21.271], [7.983, 7.204, 23.215], [1.953, 8.576, 23.225], [1.989, 10.022, 21.235], [3.995, 11.345, 17.328], [4.003, 1.582, 19.23], [5.998, 3.021, 19.212], [5.99, 4.351, 17.259], [4.0, 11.44, 21.229], [4.007, 1.578, 23.211], [5.994, 3.017, 23.264], [6.004, 4.398, 21.244], [4.03, 5.676, 17.31], [3.999, 7.221, 19.205], [5.996, 8.643, 19.223], [6.0, 9.987, 17.203], [3.995, 5.797, 21.205], [4.001, 7.203, 23.204], [6.036, 8.584, 23.216], [6.001, 10.023, 21.237], [0.002, 11.453, 25.199], [7.98, 1.583, 27.187], [1.994, 2.981, 27.204], [1.988, 4.399, 25.205], [7.989, 0.157, 29.187], [7.992, 1.495, 31.232], [1.999, 2.876, 31.116], [1.986, 4.406, 29.208], [7.948, 5.802, 25.144], [7.984, 7.198, 27.16], [2.0, 8.604, 27.186], [1.99, 10.027, 25.2], [7.99, 5.846, 29.198], [7.999, 7.191, 31.127], [1.951, 8.533, 31.11], [2.001, 10.044, 29.184], [3.994, 11.435, 25.18], [4.008, 1.584, 27.159], [5.999, 3.032, 27.162], [6.003, 4.402, 25.202], [4.001, 11.474, 29.167], [4.003, 1.528, 31.182], [5.998, 2.901, 31.169], [6.009, 4.397, 29.217], [4.037, 5.761, 25.183], [4.005, 7.19, 27.175], [5.993, 8.62, 27.185], [6.002, 10.03, 25.192], [3.997, 5.814, 29.197], [3.991, 7.181, 31.211], [6.042, 8.501, 31.074], [5.994, 10.041, 29.181]]}, "run_times": ["r²SCAN+rVV10 relaxation of a strained layer in VASP, 2 runs (32 atoms): 824 to 4,681 s each on 16 vCPUs (AMD EPYC).", "r²SCAN and HSE06 levels of a strained layer in VASP, 2 runs (32 atoms): 1,117 to 1,489 s each on 16 vCPUs (AMD EPYC).", "r²SCAN levels of a strained layer, without and with spin–orbit coupling, in VASP, 2 runs (32 atoms): 578 to 723 s each on 16 vCPUs (AMD EPYC).", "r²SCAN relaxation of the superlattice in VASP (128 atoms): 3,103 s on 60 vCPUs (Intel Xeon)."]}